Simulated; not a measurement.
{"formula": "AlP", "space_group": "F-43m", "property": "point defect", "of": {"defect": "P on Al's site"}, "method": {"name": "DD-RSH-CAM supercell at one k-point, with the atoms relaxed from where r²SCAN left them after a search in PBEsol, and corrected for its size, with r²SCAN's changes of energy in a larger supercell of 128 atoms", "program": "VASP 6.6.1, with our DFT code for the band gap and the permittivities, and pydefect 0.10.1 for the correction", "known_error": "This sort of defect wasn't checked systematically, but donors' levels deeper than 0.1 eV were 0.4 eV from measured ones on average, and anion vacancies' 0.2 eV; those tests had no larger supercell and no relaxation in the hybrid."}, "notes": ["VASP then relaxed the perfect cell and five of the defect's structures in DD-RSH-CAM, on the same lattice. The perfect cell's atoms hardly moved. The valence-band top is the perfect cell's highest level, moved by r²SCAN's step from its k-point to the true top, and the gap of 2.5 eV is DD-RSH-CAM's by our DFT code. DD-RSH-CAM's share of exact exchange falls from 100% at short range to 14% at long range, which is the inverse of the crystal's electronic permittivity, and is half way between at 0.4 Å.", "Only the nearest neighbours are listed, so longer bonds may be left out.", "The remaining notes are on the crystal's structure and ground state.", "The gap in r²SCAN is typically 20 to 30% too narrow, by our tests."], "caution": "Some of these results are doubtful; see the notes after them.", "structure": {"cell": {"a": 5.479}, "sites": [["Al", "4a", 0, 0, 0], ["P", "4c", 0.25, 0.25, 0.25]], "relaxed_in": "r²SCAN", "starting_structure": "a measured one from the Crystallography Open Database"}, "values": {"host_band_gap_eV": 2.5, "stable_charges": [2, 1, 0, -1], "transition_levels": [{"charges": "+2/+1", "above_valence_band_eV": 1.39, "below_conduction_band_eV": 1.11}, {"charges": "+1/0", "above_valence_band_eV": 1.81, "below_conduction_band_eV": 0.7}, {"charges": "0/-1", "above_valence_band_eV": 2.45, "below_conduction_band_eV": 0.06}], "capture_of_a_carrier": {"charge_before": 1, "captures": "hole", "zero_phonon_line_eV": 1.39, "relaxation_energy_eV": 0.33, "mean_phonon_energy_meV": 43, "huang_rhys_factor": 7.8, "classical_barrier_to_nonradiative_capture_eV": 0.84, "emission_peak_if_radiative_eV": 1.06, "emission_width_at_300_K_eV": 0.34}}, "ground_state": {"method": "r²SCAN", "program": "our DFT code", "energy_above_hull_meV_per_atom": 0, "magnetic_order": "none"}, "notes_on_the_results": {"notes": ["Charges from +2 to −2 were calculated, in a supercell of 54 atoms whose images lie 11.6 Å apart. There, at one mean-value k-point, away from Γ, VASP relaxed 16 defect structures with PBEsol, and then, with r²SCAN, the best at each charge that the defect held. A relaxation stops, often at its first step in the second functional, once it is predicted to gain under 4 meV more in the first or 8 meV in the second, and that gain is counted. One that runs out of steps may have up to 50 meV left. The size correction (after Kumagai and Oba) uses a static permittivity of 9.5.", "With r²SCAN, VASP also relaxed the states that are stable or nearly so in a larger supercell, of 128 atoms whose images lie 15.5 Å apart, and corrected them likewise. That changed their energies by −0.07 eV at +2, +0.06 eV at +1, +0.15 eV at 0 and +0.06 eV at −1. DD-RSH-CAM wasn't run in that cell, and its energies at those charges are given the same changes. A still larger cell might move a level by up to as much again, either way.", "As the Fermi level rises through the gap, the defect's charge goes from +2 to +1, then 0, then −1. (+2/+1) lies 1.39 eV above the valence-band top and 1.11 eV below the conduction-band bottom. (+1/0) lies 1.81 eV above the valence-band top and 0.70 eV below the conduction-band bottom. (0/−1) lies 2.45 eV above the valence-band top and 0.06 eV below the conduction-band bottom.", "Counting from the valence-band top, the study from r²SCAN's energies, in HSE06's gap of 2.3 eV, has (+2/+1) at 1.19 eV; (+1/0) at 1.65 eV; (0/−1) at 2.28 eV. That puts (+2/+1) 1.11 eV, (+1/0) 0.64 eV and (0/−1) 0.01 eV below HSE06's conduction-band bottom.", "At a charge of +2, it has 4 P at 2.26 Å, where Al had 4 P at 2.37 Å. At a charge of +1, with one unpaired electron and 72% of the atoms' spin on three P, it has 4 P at 2.29 to 2.36 Å, where Al had 4 P at 2.37 Å. At a charge of 0, it has 4 P at 2.32 to 2.45 Å, where Al had 4 P at 2.37 Å. At a charge of −1, with one unpaired electron and 48% of the atoms' spin on one P, it has 3 P at 2.27 to 2.32 Å, where Al had 4 P at 2.37 Å, and lies 1.1 Å off the site.", "At a charge of −2 it can rearrange, but the best such structure that was found misses being stable by 0.43 eV where it comes nearest: it has 3 P at 2.29 to 2.38 Å, where Al had 4 P at 2.37 Å, and lies 0.9 Å off the site.", "The defect's own relaxation in DD-RSH-CAM gained 0.00 eV at +2, 0.00 eV at +1, 0.00 eV at 0, 0.02 eV at −1 and 0.01 eV at −2.", "At a charge of +1 the defect can capture a hole from the valence-band top, which frees 1.39 eV. The atoms then move, by 1.5 amu^½ Å in mass-weighted distance, and give 0.33 eV to phonons, so the emission peaks at 1.06 eV. Of that relaxation, 0.05 eV is the correction for the cell's size, mostly for the ions' polarisation beyond it. The motion and its forces are only those within the cell. By the forces that set off that motion, the phonons' mean energy is 43 meV, and so the Huang–Rhys factor is 7.8. That makes the band 0.28 eV wide at half its height in the cold, and 0.34 eV at 300 K. The two states' parabolas cross 0.84 eV up, which is the classical barrier to capture without light. Any error in DD-RSH-CAM's gap passes into these energies. Stiff modes rule the phonons' mean energy, so the Huang–Rhys factor is a lower bound. This hybrid's light wasn't checked against measurement.", "The level (0/−1) lies so near the conduction-band bottom that the charge −1 may not be stable."]}, "run_times": {"this_property": ["Our DFT code, r²SCAN DFPT permittivity and Born charges with their ground state (2 atoms, 6×6×6 k-mesh, 6×6×6 k-mesh for the density and further k-points of its own for the field's response): 5 s on 4 vCPUs (AMD EPYC 9R45).", "Our DFT code, RPA@r²SCAN dielectric matrix at one q-point with its ground state (2 atoms, 2×2×2 k-mesh, 369 empty bands, 150 eV screening cutoff): 2 s on 4 vCPUs (AMD EPYC).", "Our DFT code, DD-RSH-CAM single point (2 atoms, 6×6×6 k-mesh): 4 s on 16 vCPUs (AMD EPYC).", "Our DFT code, DD-RSH-CAM's screened stand-in single point with band energies (2 atoms, 6×6×6 k-mesh, bands at 2 k-points): 6 s on 16 vCPUs (AMD EPYC).", "Our DFT code, r²SCAN single point (2 atoms, 6×6×6 k-mesh): 3 s on 4 vCPUs (Intel Xeon).", "Our DFT code, HSE06 single point with band energies (2 atoms, 6×6×6 k-mesh, bands at 2 k-points): 7 s on 16 vCPUs (Intel Xeon).", "Our DFT code, r²SCAN single point with band energies (2 atoms, 432 k-points, bands at 4 k-points): 3 s on 4 vCPUs (Intel Xeon).", "Our DFT code, r²SCAN DFPT Γ-point phonons, permittivity and Born charges with their ground state (2 atoms, 6×6×6 k-mesh, 6×6×6 k-mesh for the density and further k-points of its own for the field's response): 7 s on 4 vCPUs (Intel Xeon).", "pydefect, finite-size charge corrections, 25 runs: 2 to 3 s each on 4 vCPUs, summing to 54 s.", "Its runs, timed or not, include those on the perfect crystal, and the semilocal search for the defect's structures."]}}